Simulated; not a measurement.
{"formula": "MgAl2O4", "space_group": "Fd-3m", "property": "the gap in a hybrid whose exact exchange follows the crystal's screening at every distance", "method": {"name": "a range-separated dielectric-dependent hybrid, starting from the crystal as relaxed in r²SCAN", "program": "dft", "run_in": "DD-RSH-CAM", "in_general": "DD-RSH-CAM (Chen et al., 2018, Phys. Rev. Materials 2, 073803) has full exact exchange at short range, and at long range a share 1/ε∞, by r²SCAN. Elements beyond Ni bring spin–orbit coupling, except beside some lanthanides. Zero-point motion is omitted. On 37 semiconductors without O or Cu, at measured cells, its mean error was 0.16 eV, and plain HSE06's 0.22. Many oxides' gaps are 0.5 to 1 eV too wide. The DFT code gives the permittivity, the screening and the levels. Our own scripts fit the range, and find the band edges, taking levels between the k-mesh's points from a like hybrid of shorter range."}, "notes": ["The DFT code calculated the crystal as relaxed in r²SCAN, with no atom moved, and made its orbitals self-consistent in the dielectric-dependent hybrid DD-RSH-CAM. Here its share of exact exchange falls from 100% at short range to 34.5% at long range, and the rest is PBE's. The share is half way down when two electrons are 0.32 Å apart.", "The share at long range is the inverse of the electronic permittivity, which by perturbation theory in r²SCAN is 2.90."], "values": {"band_gap_by_DD-RSH-CAM_in_eV": 9.32, "excess_of_the_least_direct_gap_over_the_band_gap_by_DD-RSH-CAM_in_eV": 0, "electronic_permittivity_by_r²SCAN": 2.9, "inverse_range_of_the_screening_in_Å⁻¹": 1.47}, "structure": {"origin_choice": 2, "cell": {"a": 8.084}, "sites": [["Mg", "8a", 0.125, 0.125, 0.125], ["Al", "16d", 0.5, 0.5, 0.5], ["O", "32e", 0.2636, 0.2636, 0.2636]], "relaxed_in": "r²SCAN", "starting_structure": "a measured one from the Crystallography Open Database"}, "notes_on_the_results": {"notes": ["The inverse range, μ = 1.47 Å⁻¹, is fitted to the screening, as calculated at 536 wavevectors in the random-phase approximation on r²SCAN's bands.", "Band gap in DD-RSH-CAM, without spin–orbit coupling: 9.32 eV, direct, at Γ."]}, "run_times": {"this_calculation": ["r²SCAN DFPT permittivity and Born charges with their ground state (14 atoms, 4×4×4 k-mesh, 4×4×4 k-mesh for the field's response in a reduced basis): 45 s on 4 vCPUs (Intel Xeon).", "RPA@r²SCAN dielectric matrix at one q-point with its ground state (14 atoms, 4 k-points, 1,186 empty bands, 150 eV screening cutoff): 14 s on 16 vCPUs (Intel Xeon).", "DD-RSH-CAM single point (14 atoms, 4×4×4 k-mesh): 10 s on 16 vCPUs (Intel Xeon).", "DD-RSH-CAM's screened stand-in single point with band energies (14 atoms, 4×4×4 k-mesh, bands at 1 k-point): 10 s on 16 vCPUs (Intel Xeon).", "Together these used 12 vCPU-minutes."]}}